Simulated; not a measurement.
{"formula": "CeGdPd2P2", "space_group": "P-3m1", "property": "relaxed structure and formation energy", "method": {"name": "r²SCAN", "program": "dft", "known_error": "On compounds other than oxides and halides in our tests, it missed measured formation enthalpies by 0.06 eV per atom and volumes by 1.6% on average. Its competing phases and elements may have used any of our builds. Put on one zero, their energies agreed within 0.13 meV per atom in nine of ten, but about one magnetic run in fifty ended in another state."}, "notes": ["A learned potential took the relaxation's first steps, and DFT finished it. No distortion of lower symmetry was looked for, except any that an order of spins or orbitals brings, so the crystal may be unstable against one.", "The hull is built from a list of measured and predicted phases of these elements, in the same method. Most of those were relaxed by a learned potential and then loosely by DFT, which in a few left the potential's cell as it was.", "In our tests the cohesive energies of 22 transition metals missed by 0.4 eV per atom on average, and a compound carries its elements' errors in proportion.", "The states at the Fermi level are averaged over about 0.1 eV.", "Our list of phases has no other structure of this formula, so none was compared.", "r²SCAN leaves the 4f electron of trivalent Ce at the Fermi level, which can make an insulator a metal. A partly filled 4f shell has several states in r²SCAN, and a calculation can end in one that is up to 0.1 eV per atom above the lowest.", "r²SCAN can give a metal moments that are too large, or that the real one lacks, and can choose the wrong order.", "The moment on Ce is the spin alone, without the orbital moment, which opposes the spin and is usually larger."], "caution": "Some of these results are doubtful; see the notes after them.", "structure": {"cell": {"a": 4.209, "c": 7.75}, "sites": [["Ce", "1a", 0, 0, 0], ["Gd", "1b", 0, 0, 0.5], ["Pd", "2d", "1/3", "2/3", 0.2576], ["P", "2d", "1/3", "2/3", 0.7439]], "relaxed_in": "r²SCAN", "before_relaxation": {"source": "a calculated one from the Open Quantum Materials Database", "space_group": "P-3m1", "cell": {"a": 4.228, "c": 7.837}, "sites": [["Ce", "1a", 0, 0, 0], ["Gd", "1b", 0, 0, 0.5], ["Pd", "2d", "1/3", "2/3", 0.2614], ["P", "2d", "1/3", "2/3", 0.7404]]}}, "values": {"formation_energy_eV_per_atom": -1.366, "energy_above_hull_meV_per_atom": 1, "cohesive_energy_eV_per_atom": 5.19, "band_gap_eV": 0.0, "states_at_fermi_level_per_eV_per_atom": 0.22, "unenhanced_sommerfeld_coefficient_mJ_per_K2_per_mol_of_atoms": 0.52, "density_g_per_cm3": 7.99, "volume_Å3_per_atom": 19.82, "magnetic_order": "ferromagnetic", "kind_of_order_is_decided_in_this_method": false, "net_moment_μB_per_formula_unit": 8.1, "dimensions_of_bonding": 3, "is_polar": false, "nearest_neighbours_Å": {"Pd–P": 2.43, "Gd–Pd": 3.07, "Ce–P": 3.14}, "neighbours": {"Ce": "6 P at 3.14 Å, 6 Pd at 3.15 Å and 2 Gd at 3.88 Å [CeP₆ octahedron, angles 84 to 96°]", "Gd": "6 Pd at 3.07 Å, 6 P at 3.08 Å and 2 Ce at 3.88 Å [GdP₆ octahedron, angles 86 to 94°]", "Pd": "3 P at 2.43 Å, 3 Gd at 3.07 Å and 3 Ce at 3.15 Å [PdP₃ trigonal plane]", "P": "3 Pd at 2.43 Å, 3 Gd at 3.08 Å and 3 Ce at 3.14 Å"}, "lowest_mixture_of_other_formulas": [{"formula": "CePdP", "space_group": "P6_3/mmc", "share_of_atoms": 0.5, "formation_energy_eV_per_atom": -1.381, "structure_is_from": "the Materials Project"}, {"formula": "GdPdP", "space_group": "P6_3/mmc", "share_of_atoms": 0.5, "formation_energy_eV_per_atom": -1.354, "structure_is_from": "the Materials Project"}], "energy_above_that_mixture_meV_per_atom": 1}, "notes_on_the_results": {"notes": ["Through its 6 P, Ce shares faces with 2 Gd, edges with 6 Ce and 6 Pd, and corners with 12 Gd and 6 Pd. Through its 6 P, Gd shares faces with 2 Ce, edges with 6 Gd and 6 Pd, and corners with 12 Ce and 6 Pd. Through its 3 P, Pd shares edges with 3 Ce and 3 Gd, and corners with 3 Ce, 3 Gd and 6 Pd (Pd–P–Pd 120°).", "The formation energy is relative to fcc Ce, ferromagnetic hcp Gd, fcc Pd (ferromagnetic in r²SCAN, unlike the real metal; the moments lower that metal by about 10 meV per Pd atom) and black P (measured enthalpies usually start from red P or else from white P, which lies higher).", "The magnetic order is undecided, since the lowest states are too close to rank with confidence.", "It has no gap, as the valence and conduction bands overlap, by at least 0.65 eV."]}, "run_times": {"relaxation_and_ground_state": ["The learned potential PET-OMat, first guess at the structure, which DFT may not use (6 atoms): 11 s on 4 vCPUs (AMD EPYC).", "r²SCAN single point, 7 runs (spin-polarised): from 11 s (6 atoms, 108 k-points) to 52 s (6 atoms, 972 k-points) on 4 vCPUs (Intel Xeon), summing to 2.8 min.", "r²SCAN single point (24 atoms, 144 k-points, spin-polarised, light settings): 86 s on 16 vCPUs (Intel Xeon).", "r²SCAN relaxation (6 atoms, 375 k-points, spin-polarised, 5 steps): 12 s on 16 vCPUs (Intel Xeon).", "r²SCAN single point (6 atoms, 450 k-points, spin-polarised, light settings): 68 s on 4 vCPUs (Intel Xeon).", "r²SCAN single point, 5 runs (spin-polarised): from 73 s (12 atoms, 250 k-points, light settings) to 14 min (24 atoms, 144 k-points, light settings) on 16 vCPUs (Intel Xeon), summing to 37 min.", "r²SCAN single point (24 atoms, 252 k-points, spin-polarised): 5.2 min on 32 vCPUs (Intel Xeon).", "r²SCAN relaxation, 3 runs (spin-polarised): from 2.0 min (12 atoms, 168 k-points, 4 steps) to 14 min (24 atoms, 90 k-points, 7 steps) on 16 vCPUs (Intel Xeon), summing to 23 min.", "r²SCAN single point with band energies, 4 runs (6 atoms, 1,008 k-points, spin-polarised): from 12 s (bands at 15 k-points) to 18 s (bands at 358 k-points) on 16 vCPUs (Intel Xeon), summing to 61 s.", "Together these used 20 vCPU-hours."]}}